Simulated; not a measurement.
{"formula": "Ba2PdPt3As4", "space_group": "P-4m2", "property": "relaxed structure and formation energy", "method": {"name": "r²SCAN", "program": "our DFT code", "known_error": "On compounds other than oxides and halides in our tests, it missed measured formation enthalpies by 0.06 eV per atom and volumes by 1.6% on average. Its competing phases and elements may have used any of our builds. Put on one zero, their energies agreed within 0.13 meV per atom in nine of ten, but about one magnetic run in fifty ended in another state."}, "notes": ["A learned potential took the relaxation's first steps, and DFT finished it. No distortion of lower symmetry was looked for, except any that an order of spins or orbitals brings, so the crystal may be unstable against one.", "The values with spin–orbit coupling rest on a further run, with no atom moved. All the others leave it out. In our tests on six compounds, our DFT code and VASP differed by 0.01 eV per atom on average in the coupling's effect on the formation energy.", "The hull is built from a list of measured and predicted phases of these elements, in the same method. Most of those were relaxed by a learned potential and then loosely by DFT, which in a few left the potential's cell as it was.", "In our tests the cohesive energies of 22 transition metals missed by 0.4 eV per atom on average, and a compound carries its elements' errors in proportion.", "The states at the Fermi level are averaged over about 0.1 eV.", "A label such as Pt1 counts that element's sites, in the structure's order.", "Our list of phases has no other structure of this formula, so none was compared."], "structure": {"cell": {"a": 4.576, "c": 10.051}, "sites": [["Ba", "2g", 0, 0.5, 0.2512], ["Pd", "1a", 0, 0, 0], ["Pt", "1b", 0.5, 0.5, 0], ["Pt", "2g", 0, 0.5, 0.6107], ["As", "1c", 0.5, 0.5, 0.5], ["As", "1d", 0, 0, 0.5], ["As", "2g", 0, 0.5, 0.8735]], "relaxed_in": "r²SCAN", "before_relaxation": {"source": "a calculated one from the Alexandria database", "space_group": "P-4m2", "cell": {"a": 4.614, "c": 10.115}, "sites": [["Ba", "2g", 0, 0.5, 0.2515], ["Pd", "1a", 0, 0, 0], ["Pt", "1b", 0.5, 0.5, 0], ["Pt", "2g", 0, 0.5, 0.6114], ["As", "1c", 0.5, 0.5, 0.5], ["As", "1d", 0, 0, 0.5], ["As", "2g", 0, 0.5, 0.8732]]}}, "values": {"formation_energy_eV_per_atom": -0.865, "energy_above_hull_meV_per_atom": 49, "cohesive_energy_eV_per_atom": 4.53, "band_gap_eV": 0.0, "states_at_fermi_level_per_eV_per_atom": 0.57, "unenhanced_sommerfeld_coefficient_mJ_per_K2_per_mol_of_atoms": 1.35, "density_g_per_cm3": 9.99, "volume_Å3_per_atom": 21.05, "magnetic_order": "none", "formation_energy_with_spin_orbit_eV_per_atom": -0.851, "band_gap_with_spin_orbit_eV": 0.0, "states_at_fermi_level_with_spin_orbit_per_eV_per_atom": 0.58, "dimensions_of_bonding": 3, "is_polar": false, "nearest_neighbours_Å": {"Pt–As": 2.54, "Pd–As": 2.62, "Ba–As": 3.39}, "neighbours": {"Ba": "8 As (4 at 3.39 and 4 at 3.47 Å), 2 Pd at 3.41 Å and 2 Pt at 3.41 Å [1 more As at 3.80 Å]", "Pd": "4 As at 2.62 Å [PdAs₄ tetrahedron, angles 104 to 122°]", "Pt1": "4 As at 2.62 Å [PtAs₄ tetrahedron, angles 104 to 122°]", "Pt2": "5 As (4 at 2.54 and 1 at 2.64 Å) [distorted PtAs₅ square pyramid]", "As1 and As2": "4 Pt at 2.54 Å and 4 Ba at 3.39 Å", "As3": "2 Pd at 2.62 Å, 3 Pt (2 at 2.62 and 1 at 2.64 Å) and 4 Ba at 3.47 Å"}, "shortest_distances_of_other_pairs_Å": {"Pd–Pt": 3.24, "Pt–Pt": 3.93}, "lowest_mixture_of_other_formulas": [{"formula": "BaPtAs", "space_group": "P2_13", "share_of_atoms": 0.42, "formation_energy_eV_per_atom": -1.157, "structure_is_from": "the Materials Project"}, {"formula": "BaPt4As6", "space_group": "C2/c", "share_of_atoms": 0.36, "formation_energy_eV_per_atom": -0.776, "structure_is_from": "the Materials Project"}, {"formula": "BaPd5As3", "space_group": "Cmcm", "share_of_atoms": 0.18, "formation_energy_eV_per_atom": -0.675, "structure_is_from": "Alexandria"}, {"formula": "Ba2Pt8As", "space_group": "Amm2", "share_of_atoms": 0.04, "formation_energy_eV_per_atom": -0.677, "structure_is_by_analogy": true}], "energy_above_that_mixture_meV_per_atom": 49}, "notes_on_the_results": {"notes": ["Through its 8 As, Ba shares faces with 4 Ba and 5 Pt, edges with 4 Ba, 2 Pd and 2 Pt, and corners with 4 Ba, 4 Pd and 8 Pt. Through its 4 As, Pd shares edges with 4 Ba and 4 Pt, and corners with 8 Ba, 4 Pd (Pd–As–Pd 122°) and 4 Pt. Through its 4 As, Pt1 shares edges with 4 Ba and 4 Pd, and corners with 8 Ba and 8 Pt (Pt–As–Pt 119 to 122°). Through its 5 As, Pt2 shares faces with 5 Ba, edges with 4 Pt, and corners with 4 Ba, 2 Pd and 6 Pt (Pt–As–Pt 119 to 128°).", "The formation energy is relative to bcc Ba, fcc Pd (ferromagnetic in r²SCAN, unlike the real metal; the moments lower that metal by about 10 meV per Pd atom), fcc Pt and black As (not its usual form).", "No lower state came from starting with parallel spins."]}, "run_times": {"relaxation_and_ground_state": ["The learned potential PET-MAD, first guess at the structure, which DFT may not use (10 atoms): 16 s on 4 vCPUs (AMD EPYC).", "Our DFT code, r²SCAN single point, 5 runs (10 atoms): from 14 s (144 k-points, light settings) to 33 s (432 k-points) on 4 vCPUs (AMD EPYC), summing to 1.9 min.", "Our DFT code, r²SCAN relaxation (10 atoms, 192 k-points, 6 steps): 11 s on 16 vCPUs (AMD EPYC).", "Our DFT code, r²SCAN single point with band energies (10 atoms, 216 k-points, bands at 121 k-points): 16 s on 16 vCPUs (AMD EPYC).", "Our DFT code, r²SCAN single point with density of states (10 atoms, 147 k-points, 1,176-point k-mesh for the density of states): 20 s on 16 vCPUs (AMD EPYC).", "Our DFT code, r²SCAN+SOC single point with density of states (10 atoms, 147 k-points, 1,176-point k-mesh for the density of states): 59 s on 16 vCPUs (AMD EPYC).", "Together these used 37 vCPU-minutes."]}}